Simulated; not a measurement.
{"material": "amorphous SiO₂/largely crystalline HfO₂ with an oxide layer of 75% Ga and 25% Ti", "family": "dipole layers between amorphous silica and largely crystalline hafnia", "design": {"dopant": "Ga", "codopant": "Ti", "share": 25}, "added_cations_1e14_per_cm2": {"Ga": 5.44, "Ti": 1.81}, "method": "Learned potentials made this structure. NEP89 quenched the two films, and PET-MAD relaxed them, and then, with every mass set to 25 u, melted the middle of the stack at 5000 K, held it at 3200 K for 4.5 ps, cooled it to 1400 K in 9 ps and then to 100 K, and relaxed it. r²SCAN at 500 eV (PAW, Γ point, dipole correction) then relaxed it for up to 12 steps, towards 0.12 eV/Å. Atoms tagged 0 stayed where the potentials put them, and those tagged 2 moved as one body. The undoped stacks' and crystalline oxides' values were calculated beforehand in the DFT code, with the same PAW files. A threshold shift is the vacuum step of a blank, which is the same stack with a layer of HfO₂, less this stack's.", "check_against_measurements": "This method missed its check: for six elements, differences between mean shifts were 0.32 V off, where 0.25 was allowed and predicting no change gives 0.44. That supports a large change's direction, and not its size. The other quantities are unchecked. No measured shift was compared for Ga. Measured with Ti alone, in other stacks: about +0.25 V for 1 nm of its oxide (Maeng et al., Applied Physics Letters 96, 082905, 2010).", "limits": "There is no silicon channel, gate metal or fixed charge, and the layer was put at the interface by hand. The potentials have no explicit long-range electrostatics. PET-MAD's energies favour large dipoles more than r²SCAN's do, so it probably exaggerates differences between layers. The slab's free faces can set its gap. The melt's height is fixed by an assumed volume for each oxide, which the added thickness mostly repeats.", "note": "This is one small glass. Its step scatters from glass to glass by 0.6 to 1.2 V, depending on the layer, so only the mean of many is a prediction. A state's shares are as the DFT code divides it among the atoms, and another division would give other shares.", "zero_of_the_shifts": "The blank only adds HfO₂ to HfO₂, which should shift nothing, yet its vacuum step lies 0.26 ± 0.05 V from that of the stack with no layer, for an unknown cause. So the zero of these shifts is unsure by about that much, and those from the blank were mostly more negative than the measured ones.", "threshold_shift_of_all_cells_V": {"mean": 0.077, "standard_error": 0.066, "cells": 128, "mean_from_the_stack_with_no_layer": 0.342}, "r2SCAN": {"vacuum_step_hafnia_less_silica_eV": -1.465, "slab_gap_eV": 3.369, "highest_filled_state_shares": {"Si": 0.0, "O": 0.95, "Hf": 0.05, "Ga": 0.0, "Ti": 0.0}, "lowest_empty_state_shares": {"Si": 0.0, "O": 0.19, "Hf": 0.05, "Ga": 0.0, "Ti": 0.75}, "threshold_shift_V": -0.008, "largest_force_left_eV_per_angstrom": 0.078, "dopants": {"Ga": {"effective_coordination_number": 3.96, "oxygen_bond_angstrom": 1.856, "share_of_its_oxygens_on_Si": 0.44, "share_of_its_oxygens_on_Hf": 0.61}, "Ti": {"effective_coordination_number": 4.32, "oxygen_bond_angstrom": 1.881, "share_of_its_oxygens_on_Si": 0.0, "share_of_its_oxygens_on_Hf": 1.0}}, "Si_O_Si_bridges": 42, "oxygens_on_one_Si": 12, "O_O_bonds": 0}, "structure_from_the_learned_potentials": {"cell_angstrom": [10.5, 10.5, 29.0], "elements": "Si Si O O O O O Si O O Si O O O Si O O O Si O O Si Si O O O O Si O O O O Si O Si O Si O Si O O O O O Si O Si Si Si O O Si Si O O O O O O Si O O O O O Si O Si Si O Si O O O O Hf O Hf Hf Hf O O O O O O Hf Hf Hf O O O Hf Hf Hf O O O O O Hf O O O O Hf Hf O O Hf O Hf O O O Hf Hf O O O Hf Hf O O Hf O Hf Hf O Hf O Hf O O O O O O O O O O O O O Ga Ga O Ga O O O O O O O Ga O O Ti O O Ga Ga Ti", "tags": "000111010100000011001001000110110001111011011111100000000101101100010110222122122112112112122112112122221111222212121212121111222122111111112222111111111111111111111", "positions_angstrom": [[7.484, 8.54, 6.434], [7.099, 0.85, 6.422], [1.597, 6.34, 6.092], [4.664, 0.837, 12.496], [5.647, 4.886, 12.167], [9.5, 7.656, 10.732], [4.735, 9.194, 9.1], [2.573, 7.497, 11.508], [6.748, 2.186, 5.556], [8.245, 9.349, 12.089], [2.865, 2.581, 6.559], [6.34, 3.605, 7.667], [8.898, 7.745, 6.481], [1.711, 3.65, 6.122], [1.023, 4.974, 6.733], [5.766, 0.5, 7.322], [3.903, 6.614, 11.196], [8.13, 3.881, 12.298], [5.43, 6.338, 6.198], [4.28, 2.982, 5.919], [6.274, 2.455, 11.28], [6.027, 9.98, 8.573], [9.657, 0.68, 8.253], [9.023, 9.07, 14.805], [5.428, 6.012, 7.813], [2.886, 7.628, 8.049], [1.308, 4.886, 8.335], [4.132, 5.074, 11.614], [1.305, 6.606, 10.954], [9.919, 5.189, 6.541], [6.276, 0.284, 10.021], [1.283, 4.454, 14.957], [6.574, 5.019, 8.449], [10.076, 2.051, 9.047], [5.82, 3.424, 6.126], [1.616, 3.026, 10.253], [5.317, 1.209, 10.997], [3.163, 4.674, 12.834], [1.134, 2.919, 14.544], [6.456, 7.503, 5.768], [3.928, 1.541, 10.245], [10.044, 4.84, 10.094], [7.07, 8.876, 7.982], [2.607, 7.901, 13.088], [6.765, 3.979, 11.447], [6.842, 4.68, 9.986], [8.188, 9.866, 13.642], [4.209, 1.615, 13.852], [9.421, 9.283, 10.897], [3.097, 2.569, 8.158], [2.08, 8.963, 5.962], [1.762, 10.338, 6.793], [2.645, 7.499, 6.444], [8.332, 1.097, 7.442], [2.472, 10.2, 8.236], [7.482, 9.965, 5.622], [10.321, 6.966, 8.492], [2.623, 8.767, 10.49], [4.007, 6.961, 5.754], [10.445, 6.492, 10.066], [1.236, 10.368, 14.276], [2.395, 1.121, 6.038], [9.275, 10.055, 9.424], [3.952, 4.154, 10.266], [0.201, 0.15, 7.122], [9.241, 6.435, 7.371], [7.943, 5.784, 8.062], [0.416, 3.646, 9.354], [3.154, 8.936, 8.97], [0.225, 10.021, 11.522], [3.152, 2.853, 9.734], [5.884, 4.93, 5.47], [5.642, 4.157, 21.514], [5.644, 7.657, 21.507], [8.169, 0.663, 21.708], [7.534, 7.747, 19.162], [8.166, 7.662, 21.705], [4.385, 0.657, 23.091], [9.329, 1.666, 16.98], [9.635, 4.159, 23.103], [2.915, 7.654, 21.698], [0.401, 7.184, 17.095], [6.92, 9.527, 19.75], [0.395, 0.67, 21.51], [7.334, 2.281, 17.371], [2.037, 6.047, 19.976], [4.387, 4.155, 23.096], [6.559, 0.879, 18.603], [0.704, 7.478, 19.235], [5.675, 2.409, 23.471], [5.296, 10.179, 17.382], [0.391, 4.157, 21.52], [9.635, 7.66, 23.092], [9.44, 8.82, 16.78], [0.127, 4.06, 19.267], [3.236, 2.403, 23.526], [1.429, 9.399, 19.875], [8.579, 2.833, 15.241], [0.427, 9.412, 23.454], [4.164, 4.79, 19.132], [1.804, 9.408, 21.987], [0.393, 7.656, 21.509], [2.919, 0.66, 21.7], [3.236, 9.405, 23.512], [9.961, 1.935, 18.882], [2.066, 0.403, 15.928], [1.056, 0.743, 19.216], [4.092, 0.474, 15.028], [8.486, 5.915, 23.524], [9.639, 0.661, 23.094], [5.646, 0.667, 21.512], [1.799, 2.407, 22.0], [6.409, 4.809, 17.458], [5.675, 9.408, 23.458], [1.769, 2.595, 19.848], [7.051, 5.91, 21.996], [4.022, 6.684, 19.738], [8.167, 4.16, 21.717], [1.534, 4.414, 17.895], [3.237, 5.91, 23.522], [6.038, 4.007, 19.309], [7.054, 9.412, 21.995], [8.229, 10.489, 17.312], [2.9, 6.24, 15.718], [6.261, 6.497, 16.304], [7.112, 2.395, 19.923], [4.384, 7.654, 23.086], [1.799, 5.904, 21.999], [8.488, 9.41, 23.523], [3.809, 4.457, 14.72], [0.426, 5.912, 23.47], [7.051, 2.411, 22.002], [7.687, 7.81, 17.145], [6.714, 10.172, 14.19], [9.419, 8.471, 18.906], [2.702, 9.018, 16.192], [0.614, 2.045, 15.823], [2.946, 7.844, 18.583], [9.944, 5.882, 19.473], [4.897, 2.321, 18.709], [8.487, 2.41, 23.53], [5.675, 5.908, 23.463], [0.427, 2.407, 23.473], [2.916, 4.156, 21.714], [0.329, 10.411, 17.237], [8.805, 2.718, 13.447], [0.274, 0.554, 12.96], [5.301, 5.647, 14.857], [4.147, 8.639, 17.428], [7.947, 5.648, 15.615], [5.403, 7.369, 18.254], [2.622, 2.24, 14.187], [9.371, 3.934, 17.543], [6.856, 5.91, 19.898], [4.998, 8.177, 15.601], [8.945, 0.835, 13.445], [5.585, 9.977, 15.534], [0.234, 2.548, 13.221], [5.074, 2.889, 14.218], [3.217, 3.077, 18.197], [2.502, 1.256, 17.838], [3.56, 3.493, 16.558], [1.33, 5.637, 16.489], [3.163, 7.812, 14.805], [7.929, 4.095, 16.481]]}, "structure_after_r2SCAN": {"cell_angstrom": [10.5, 10.5, 29.0], "elements": "Si Si O O O O O Si O O Si O O O Si O O O Si O O Si Si O O O O Si O O O O Si O Si O Si O Si O O O O O Si O Si Si Si O O Si Si O O O O O O Si O O O O O Si O Si Si O Si O O O O Hf O Hf Hf Hf O O O O O O Hf Hf Hf O O O Hf Hf Hf O O O O O Hf O O O O Hf Hf O O Hf O Hf O O O Hf Hf O O O Hf Hf O O Hf O Hf Hf O Hf O Hf O O O O O O O O O O O O O Ga Ga O Ga O O O O O O O Ga O O Ti O O Ga Ga Ti", "tags": "000111010100000011001001000110110001111011011111100000000101101100010110222122122112112112122112112122221111222212121212121111222122111111112222111111111111111111111", "positions_angstrom": [[7.484, 8.54, 6.434], [7.099, 0.85, 6.422], [1.597, 6.34, 6.092], [4.779, 0.712, 12.394], [5.656, 4.901, 12.078], [9.427, 7.539, 10.693], [4.735, 9.194, 9.1], [2.567, 7.462, 11.419], [6.748, 2.186, 5.556], [8.168, 9.304, 11.897], [2.865, 2.581, 6.559], [6.34, 3.605, 7.667], [8.898, 7.745, 6.481], [1.711, 3.65, 6.122], [1.023, 4.974, 6.733], [5.766, 0.5, 7.322], [3.927, 6.638, 11.065], [8.178, 3.908, 12.221], [5.43, 6.338, 6.198], [4.28, 2.982, 5.919], [6.321, 2.457, 11.243], [6.027, 9.98, 8.573], [9.657, 0.68, 8.253], [9.116, 9.011, 14.536], [5.428, 6.012, 7.813], [2.886, 7.628, 8.049], [1.308, 4.886, 8.335], [4.167, 5.102, 11.47], [1.305, 6.569, 10.883], [9.919, 5.189, 6.541], [6.329, 0.297, 9.971], [1.334, 4.362, 14.67], [6.574, 5.019, 8.449], [10.076, 2.051, 9.047], [5.82, 3.424, 6.126], [1.647, 3.028, 10.244], [5.378, 1.206, 10.937], [3.172, 4.658, 12.648], [1.233, 2.826, 14.263], [6.456, 7.503, 5.768], [3.964, 1.581, 10.256], [10.037, 4.788, 10.075], [7.07, 8.876, 7.982], [2.587, 7.81, 12.995], [6.795, 3.985, 11.408], [6.875, 4.687, 9.964], [8.238, 9.83, 13.434], [4.305, 1.559, 13.691], [9.381, 9.171, 10.773], [3.097, 2.569, 8.158], [2.08, 8.963, 5.962], [1.762, 10.338, 6.793], [2.645, 7.499, 6.444], [8.332, 1.097, 7.442], [2.472, 10.2, 8.236], [7.482, 9.965, 5.622], [10.321, 6.966, 8.492], [2.605, 8.775, 10.471], [4.007, 6.961, 5.754], [10.43, 6.429, 10.038], [1.376, 10.296, 13.994], [2.395, 1.121, 6.038], [9.25, 10.008, 9.348], [4.004, 4.192, 10.123], [0.201, 0.15, 7.122], [9.241, 6.435, 7.371], [7.943, 5.784, 8.062], [0.437, 3.625, 9.341], [3.154, 8.936, 8.97], [0.231, 9.81, 11.384], [3.179, 2.87, 9.713], [5.884, 4.93, 5.47], [5.813, 3.969, 21.151], [5.815, 7.47, 21.144], [8.341, 0.476, 21.345], [7.754, 7.548, 18.868], [8.338, 7.474, 21.342], [4.556, 0.469, 22.728], [9.424, 1.58, 16.694], [9.806, 3.972, 22.74], [3.086, 7.466, 21.335], [0.504, 7.072, 16.762], [7.106, 9.325, 19.431], [0.566, 0.482, 21.146], [7.431, 2.19, 17.094], [2.168, 5.844, 19.624], [4.558, 3.967, 22.733], [6.727, 0.685, 18.317], [0.874, 7.332, 18.902], [5.846, 2.221, 23.108], [5.402, 10.033, 17.176], [0.562, 3.969, 21.157], [9.807, 7.472, 22.729], [9.57, 8.705, 16.493], [0.259, 3.936, 18.95], [3.407, 2.215, 23.162], [1.606, 9.241, 19.517], [8.692, 2.707, 14.973], [0.598, 9.224, 23.091], [4.32, 4.605, 18.788], [1.975, 9.22, 21.624], [0.564, 7.468, 21.146], [3.09, 0.472, 21.337], [3.408, 9.217, 23.149], [10.094, 1.839, 18.577], [2.159, 0.298, 15.67], [1.162, 0.59, 18.898], [4.186, 0.453, 14.892], [8.657, 5.727, 23.161], [9.81, 0.473, 22.731], [5.817, 0.479, 21.149], [1.971, 2.219, 21.636], [6.498, 4.689, 17.089], [5.846, 9.22, 23.095], [1.917, 2.44, 19.51], [7.223, 5.722, 21.633], [4.183, 6.474, 19.398], [8.338, 3.973, 21.354], [1.637, 4.261, 17.57], [3.408, 5.722, 23.159], [6.205, 3.806, 18.916], [7.225, 9.224, 21.632], [8.336, 10.388, 17.064], [3.0, 6.113, 15.524], [6.392, 6.411, 16.01], [7.277, 2.215, 19.591], [4.555, 7.467, 22.723], [1.97, 5.717, 21.636], [8.659, 9.223, 23.16], [3.897, 4.387, 14.494], [0.597, 5.724, 23.107], [7.222, 2.223, 21.638], [7.842, 7.691, 16.86], [6.818, 10.202, 14.054], [9.6, 8.363, 18.601], [2.795, 8.927, 15.987], [0.72, 1.949, 15.541], [3.076, 7.627, 18.273], [10.056, 5.763, 19.127], [5.023, 2.154, 18.404], [8.659, 2.222, 23.167], [5.846, 5.721, 23.1], [0.598, 2.219, 23.11], [3.087, 3.968, 21.351], [0.419, 10.313, 16.94], [8.922, 2.635, 13.183], [0.359, 0.453, 12.719], [5.354, 5.612, 14.604], [4.263, 8.513, 17.187], [8.057, 5.551, 15.289], [5.54, 7.212, 17.954], [2.724, 2.179, 13.894], [9.467, 3.841, 17.242], [7.031, 5.697, 19.536], [5.087, 8.099, 15.345], [9.031, 0.766, 13.18], [5.653, 9.9, 15.326], [0.334, 2.448, 12.94], [5.183, 2.836, 13.998], [3.349, 2.9, 17.913], [2.631, 1.093, 17.559], [3.647, 3.325, 16.259], [1.396, 5.498, 16.196], [3.26, 7.697, 14.639], [8.041, 4.001, 16.156]]}, "run_times": ["melt and quench of 2 cells with the learned potential PET-MAD, 64 runs (165 atoms): 2,139 to 5,651 s each on 4 vCPUs (AMD EPYC, Intel Xeon).", "r²SCAN relaxation, 128 runs (165 atoms): 107 to 778 s each on 16 vCPUs (AMD EPYC, Intel Xeon).", "HSE06 single point, 4 runs (165 atoms): 545 to 797 s each on 16 vCPUs (AMD EPYC)."]}